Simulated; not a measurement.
{"formula": "AuIn2", "space_group": "Fm-3m", "property": "relaxed structure and ground state", "method": {"name": "r²SCANh", "program": "dft", "in_general": "The crystal is relaxed with density functional theory in a plane-wave PAW code, using r²SCANh, a hybrid of r²SCAN with a tenth of exact exchange, with spin. DFT starts from a learned potential's guess (PET-MAD or PET-OMat) where that lies near the starting structure, and from the starting structure too where the guess goes far. A few collinear magnetic orders are tried wherever a moment survives, and the relaxation keeps the starting symmetry unless such an order lowers it. All this is at 0 K, for perfectly ordered crystals, without zero-point energy, spin–orbit coupling, a Hubbard U or long-range dispersion forces. Here r²SCAN relaxes each crystal first and searches its magnetic orders. r²SCANh then relaxes it again on a coarser k-mesh, and its energy is corrected to the usual mesh by the change that r²SCAN shows between the two. That leaves an error of about 2 meV per atom in an insulator, and up to 20 in a metal. Where both functionals give a crystal no moments and a gap of over 0.15 eV, and r²SCAN shows that the coarser mesh displaces its structure, that is corrected in the same way."}, "notes": ["r²SCANh began from r²SCAN's result, and ran on a coarser k-mesh. Its energy is corrected to the usual mesh by the change that r²SCAN shows between the two, which in a metal leaves it uncertain by 5 to 20 meV per atom."], "structure": {"cell": {"a": 6.545}, "sites": [["Au", "4a", 0, 0, 0], ["In", "8c", 0.25, 0.25, 0.25]], "relaxed_in": "r²SCANh", "starting_structure": "a measured one from the Crystallography Open Database", "before_relaxation": {"space_group": "Fm-3m", "cell": {"a": 6.502}, "sites": [["Au", "4a", 0, 0, 0], ["In", "8c", 0.25, 0.25, 0.25]]}}, "values": {"volume_Å3_per_atom": 23.37, "density_g_per_cm3": 10.1, "formation_energy_eV_per_atom": -0.323, "band_gap_eV": 0.0, "magnetic_order": "none"}, "measured": ["Measured at an unlisted temperature: a = 6.502 Å (Wyckoff, Crystal Structures, volume 1, 1963; COD 9009001). The relaxed volume is 2.0% larger."], "notes_on_the_results": {"notes": ["Relaxed AuIn₂: space group Fm-3m, 3 atoms in the primitive cell, 23.37 Å³ per atom, 10.10 g/cm³", "Neighbours: Au has 8 In at 2.83 Å [cube]. In has 4 Au at 2.83 Å and 6 In at 3.27 Å.", "Formation energy: −0.323 eV per atom, from fcc Au (space group Fm-3m) and tetragonal In (space group I4/mmm).", "Magnetism: no moments. No lower state with moments came from a search in r²SCAN.", "r²SCAN had relaxed the crystal to 23.65 Å³ per atom.", "Band gap (r²SCANh): none, so it is a metal."]}, "run_times": {"this_calculation": ["r²SCAN single point, 6 runs (3 atoms): from 2 s (432 k-points, light settings) to 6 s (15×15×15 k-mesh) on 4 vCPUs, summing to 21 s.", "r²SCAN relaxation, 2 runs (3 atoms): 8 s (8×8×8 k-mesh, 2 steps) and 11 s (14×14×14 k-mesh, 4 steps) on 4 vCPUs (AMD EPYC).", "r²SCANh relaxation (3 atoms, 7×7×7 k-mesh, 4 steps): 50 s on 16 vCPUs (Intel Xeon).", "Together these used 16 vCPU-minutes."]}}